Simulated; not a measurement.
{"formula": "KVTeO5", "space_group": "P2_1/c", "property": "effective masses", "method": {"name": "r²SCAN without spin–orbit coupling or phonons, as the bare bands' conductivity masses, averaged over each edge's carriers at 300 K", "program": "The DFT code and BoltzTraP2 26.3.1"}, "notes": ["A carrier's mass is the harmonic mean over directions.", "The distance to the next band is the least at one k-point, among the states within 0.1 eV of the edge.", "Values are capped at 50 mₑ. A heavier mass is only rough, and the interpolation's noise can make it far too light.", "Coordinates of k are in the reciprocal axes of the conventional cell.", "The remaining notes are on the crystal's structure and ground state.", "In a chromate or an alkali metal's vanadate, the gap in r²SCAN can be too wide, as four were by 15 to 23% in our tests."], "caution": "Some of these results are doubtful; see the notes after them.", "values": {"electron_mass_mₑ": 4.8, "electron_masses_by_direction_mₑ": {"at 9° from the normal to the ab plane": 2.2, "at 9° from a": 8.5, "along b": 21}, "electron_density_of_states_mass_mₑ": 7.1, "effective_density_of_conduction_states_at_300_K_per_cm3": 4.8e+20, "conduction_bottom_at": "near k = (0, 0, 0.47)", "distance_to_the_next_conduction_band_eV": 0.0, "hole_mass_mₑ": 3.6, "hole_masses_by_direction_mₑ": {"at 12° from the normal to the bc plane": 1.7, "at 12° from c": 4.3, "along b": "over 50"}, "hole_density_of_states_mass_mₑ": 6.8, "effective_density_of_valence_states_at_300_K_per_cm3": 4.5e+20, "valence_top_at": "zone-boundary point k = (0, 0.5, 0.5)", "distance_to_the_next_valence_band_eV": 0.0}, "structure": {"cell": {"a": 6.38, "b": 11.626, "c": 6.906, "beta": 105.91}, "sites": [["K", "4e", 0.1795, 0.1894, 0.164], ["V", "4e", 0.3417, 0.6211, 0.5957], ["Te", "4e", 0.2372, 0.5556, 0.0999], ["O", "4e", 0.1175, 0.0893, 0.5089], ["O", "4e", 0.1647, 0.6986, 0.6746], ["O", "4e", 0.19, 0.5485, 0.3635], ["O", "4e", 0.4634, 0.5159, 0.7819], ["O", "4e", 0.475, 0.2049, 0.9534]], "relaxed_in": "r²SCAN", "starting_structure": "a measured one from the Crystallography Open Database"}, "ground_state": {"method": "r²SCAN", "program": "dft", "energy_above_hull_meV_per_atom": 0, "magnetic_order": "none"}, "notes_on_the_results": {"notes": ["The valence band comes within 0.02 eV of its top at a point near k = (0, 0, 0.47) too.", "Holes, whose edge lies at the zone-boundary point k = (0, 0.5, 0.5): 1.70 mₑ at 12° from the normal to the bc plane, 4.26 at 12° from c and 370 along b, with a harmonic mean of 3.63. Their band comes within 0.02 eV of that edge at a point near k = (0, 0, 0.47), where the gap counts as direct. Their density-of-states mass, with all bands and valleys, is 6.83 mₑ. Two bands meet at the edge, to within 5 meV."], "on_the_method": {"known_error": "We have no test on bands as narrow as its electrons' and holes', whose masses depend strongly on the functional, and whose real carriers often hop as small polarons."}}, "run_times": {"this_property": ["r²SCAN single point with band energies, 5 runs (32 atoms, 18 k-points): from 13 s (bands at 42 k-points) to 53 s (bands at 320 k-points) on 16 vCPUs (AMD EPYC), summing to 3.1 min.", "r²SCAN single point with band energies (32 atoms, 18 k-points, bands at 1 k-point): 15 s on 4 vCPUs (AMD EPYC).", "BoltzTraP2, band interpolation and Boltzmann transport (32 atoms, 12 bands, 433 irreducible k-points): 5 s on 4 vCPUs (AMD EPYC).", "Together these used 51 vCPU-minutes."]}}